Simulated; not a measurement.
{"formula": "BaPu4S8", "space_group": "C2/m", "property": "band gap", "method": {"name": "HSE06, without phonons or spin–orbit coupling", "program": "dft", "known_error": "We have no test on such magnets, and in our tests on four magnetic dioxides of actinides HSE06 missed the measured gap by 0.3 eV on average."}, "notes": ["HSE06 with spin–orbit coupling isn't set up here for magnets.", "Spin–orbit coupling, which is left out, splits a partly filled f shell, and may change this gap markedly.", "Coordinates of k are in the reciprocal axes of the conventional cell.", "The remaining notes are on the crystal's structure and ground state.", "A partly filled 5f shell has several states in r²SCAN, and a calculation can end in one that is up to 0.1 eV per atom above the lowest, with another gap and another ranking of the magnetic orders.", "r²SCAN puts the filled 5f levels of plutonium too high and the empty ones too low, which can close a gap, and then makes its magnetic order unreliable.", "r²SCAN+rVV10 can give a metal moments that are too large, or that the real one lacks, and can choose the wrong order."], "caution": "The crystal's structure or ground state is in some doubt; see the notes after the results.", "structure": {"cell": {"a": 13.952, "b": 8.113, "c": 10.033, "beta": 132.87}, "sites": [["Ba", "2a", 0, 0, 0], ["Pu", "4h", 0, 0.2543, 0.5], ["Pu", "4i", 0.2714, 0, 0.5392], ["S", "4i", 0.0038, 0, 0.322], ["S", "4i", 0.4758, 0, 0.2946], ["S", "8j", 0.2365, 0.2321, 0.3068]], "relaxed_in": "r²SCAN+rVV10", "starting_structure": "a calculated one from the Alexandria database"}, "values": {"band_gap_eV": 0.56, "gap_type": "direct", "valence_top_at": "zone-boundary point k = (1, 0, 0)", "conduction_bottom_at": "zone-boundary point k = (1, 0, 0)", "least_direct_gap_eV": 0.56, "band_gap_with_spin_orbit_eV": null}, "ground_state": {"method": "r²SCAN+rVV10", "program": "dft", "energy_above_hull_meV_per_atom": 116, "band_gap_eV": 0.0, "band_gap_with_spin_orbit_eV": 0.0, "magnetic_order": "ferromagnetic", "kind_of_order_is_decided_in_this_method": false}, "notes_on_the_results": {"notes": ["Both edges belong to the majority spin.", "The conduction bands are as low at the zone-boundary point k = (1, 0, −0.5), to within 0.01 eV.", "The structure was relaxed as a metal's, since r²SCAN+rVV10 leaves it no gap.", "The remaining notes are on the crystal's structure and ground state.", "The ground state's moments on plutonium are the spins alone, without the orbital moments that spin–orbit coupling brings. The real moments on plutonium, and their order, may be quite different, or they may vanish.", "The magnetic order is undecided, since the lowest states are too close to rank with confidence."]}, "run_times": {"this_property": ["HSE06 single point with band energies, 3 runs (13 atoms, 45 k-points, spin-polarised): from 11 min (bands at 5 k-points) to 39 min (bands at 10 k-points) on 32 vCPUs (Intel Xeon), summing to 69 min.", "PBEsol+U single point, 2 runs (13 atoms, 9 k-points, spin-polarised): 44 to 83 s each on 4 vCPUs (Intel Xeon).", "PBEsol+U search for the lowest filling of the orbitals (13 atoms, 9 k-points, spin-polarised, light settings): 4.0 min on 4 vCPUs (Intel Xeon).", "Together these used 37 vCPU-hours."]}}